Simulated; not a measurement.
{"formula": "LiTlS", "space_group": "P4/nmm", "property": "point defect", "of": {"defect": "interstitial H"}, "method": {"name": "HSE06 supercell at one k-point, with the atoms held where r²SCAN+rVV10 left them after a search in PBEsol, and corrected for its size", "program": "VASP 6.6.1, with our DFT code for the band gap and the permittivities, and pydefect 0.10.1 for the correction", "known_error": "Hydrogen's levels were 0.09 eV from measured ones on average in eight semiconductors."}, "notes": ["Charges from +1 to −1 were calculated, in a supercell of 48 atoms whose images lie 11.1 Å apart. There, at one mean-value k-point, away from Γ, VASP relaxed ten defect structures with PBEsol, and then, with r²SCAN+rVV10, the best at each charge that the defect held. A relaxation stops, often at its first step in the second functional, once it is predicted to gain under 4 meV more in the first or 8 meV in the second, and that gain is counted. One that runs out of steps may have up to 50 meV left. The size correction (after Kumagai and Oba) uses a static permittivity of 12 to 83 by axis.", "Only its likeliest places were calculated, so a lower one may have been missed. Only the nearest neighbours are listed, so longer bonds may be left out.", "A shallow level's depth isn't the hybrid's own, since the model takes its mass and permittivity from the study in r²SCAN.", "The remaining notes are on the crystal's structure and ground state.", "The gap in r²SCAN+rVV10 is typically 20 to 30% too narrow, by our tests.", "With spin–orbit coupling a gap in r²SCAN+rVV10 is usually too narrow, so it needn't be nearer the real one than the gap without."], "structure": {"origin_choice": 2, "cell": {"a": 3.919, "c": 8.35}, "sites": [["Li", "2a", 0.75, 0.25, 0], ["Tl", "2c", 0.25, 0.25, 0.3427], ["S", "2c", 0.25, 0.25, 0.8288]], "relaxed_in": "r²SCAN+rVV10", "starting_structure": "a calculated one, made by putting other elements into a structure from the Materials Project or the Crystallography Open Database and relaxing it with the learned potential PET-OMat"}, "values": {"host_band_gap_eV": 1.51, "stable_charges": [1, 0], "transition_levels": [{"charges": "+1/0", "above_valence_band_eV": 1.51, "below_conduction_band_eV": 0.0, "kind": "shallow donor"}]}, "ground_state": {"method": "r²SCAN+rVV10", "program": "our DFT code", "energy_above_hull_meV_per_atom": 34, "magnetic_order": "none"}, "notes_on_the_results": {"notes": ["VASP then ran HSE06 on three of the defect's structures and on the perfect cell, with the atoms held. Those are the states that were stable in r²SCAN or might become so, and the hybrid hasn't tested any other charge. The valence-band top is the perfect cell's highest level, moved by r²SCAN's step from its k-point to the true top, and the gap of 1.5 eV is HSE06's by our DFT code. These values leave out spin–orbit coupling, which narrows the ground state's gap by 0.15 eV.", "As the Fermi level rises through the gap, the defect's charge goes from +1 to 0. (+1/0) is shallow: no deeper state of its electron was found, and a hydrogen-like model with a calculated band mass of 0.28 free-electron masses binds it by under 0.01 eV. No negative state was found to be stable in the gap (though the crossing (+1/−1) lies only 0.02 eV inside the conduction band).", "Counting from the valence-band top, the study from r²SCAN+rVV10's energies, in the same gap, has (+1/−1) at 1.40 eV.", "At a charge of +1, it has 1 S at 1.36 Å."]}, "run_times": {"this_property": ["Our DFT code, r²SCAN single point, 2 runs (6 atoms): 5 s (64 k-points) and 7 s (294 k-points) on 4 vCPUs (Intel Xeon).", "Our DFT code, r²SCAN single point with band energies, 4 runs (6 atoms): from 5 s (64 k-points, bands at 20 k-points) to 8 s (64 k-points, bands at 64 k-points) on 4 vCPUs (Intel Xeon), summing to 24 s.", "Our DFT code, HSE06 single point with band energies (6 atoms, 128 k-points, bands at 4 k-points): 35 s on 16 vCPUs (Intel Xeon).", "Our DFT code, r²SCAN DFPT Γ-point phonons, permittivity and Born charges with their ground state (6 atoms, 128 k-points, further k-points of its own for the field's response): 31 s on 16 vCPUs (Intel Xeon).", "Our DFT code, r²SCAN DFPT Γ-point phonons with their ground state (6 atoms, 432 k-points): 33 s on 16 vCPUs (Intel Xeon).", "pydefect, finite-size charge corrections, 12 runs: 2 to 3 s each on 4 vCPUs (AMD EPYC), summing to 31 s.", "Its runs, timed or not, include those on the perfect crystal, and the semilocal search for the defect's structures."]}}